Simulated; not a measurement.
{"formula": "KNa2O(OH)", "space_group": "I4mm", "property": "point defect", "of": {"defect": "interstitial Na"}, "method": {"name": "HSE06 supercell at one k-point, with the atoms held where r²SCAN left them after a search in PBEsol, and corrected for its size", "program": "VASP 6.6.1, with our DFT code for the band gap and the permittivities, and pydefect 0.10.1 for the correction"}, "notes": ["Charges from +1 to −1 were calculated, in a supercell of 54 atoms whose images lie 9.8 Å apart. There, at one mean-value k-point, away from Γ, VASP relaxed seven defect structures with PBEsol, and then, with r²SCAN, the best at each charge that the defect held. A relaxation stops, often at its first step in the second functional, once it is predicted to gain under 4 meV more in the first or 8 meV in the second, and that gain is counted. One that runs out of steps may have up to 50 meV left. The size correction (after Kumagai and Oba) uses a static permittivity of 8.2 to 14.2 by axis.", "Only its likeliest places were calculated, so a lower one may have been missed. Only the nearest neighbours are listed, so longer bonds may be left out.", "The remaining notes are on the crystal's structure and ground state.", "The gap in r²SCAN is typically 20 to 30% too narrow, by our tests."], "caution": "Some of these results are doubtful; see the notes after them.", "structure": {"cell": {"a": 3.901, "c": 10.448}, "sites": [["K", "2a", 0, 0, 0], ["Na", "4b", 0, 0.5, 0.2416], ["O", "2a", 0, 0, 0.364], ["O", "2a", 0, 0, 0.6302], ["H", "2a", 0, 0, 0.4601]], "relaxed_in": "r²SCAN", "starting_structure": "a calculated one, made by putting other elements into a structure from the Materials Project or the Crystallography Open Database and relaxing it with the learned potential PET-OMat"}, "values": {"host_band_gap_eV": 3.84, "stable_charges": [1, 0], "transition_levels": [{"charges": "+1/0", "above_valence_band_eV": 3.8, "below_conduction_band_eV": 0.04, "kind": "shallow donor"}]}, "ground_state": {"method": "r²SCAN", "program": "our DFT code", "energy_above_hull_meV_per_atom": 41, "magnetic_order": "none"}, "notes_on_the_results": {"notes": ["VASP then ran HSE06 on two of the defect's structures and on the perfect cell, with the atoms held. Those are the states that were stable in r²SCAN or might become so, and the hybrid hasn't tested any other charge. The valence-band top is the perfect cell's highest level, moved by r²SCAN's step from its k-point to the true top, and the gap of 3.8 eV is HSE06's by our DFT code.", "As the Fermi level rises through the gap, the defect's charge goes from +1 to 0. (+1/0) is shallow: no deeper state of its electron was found, and a hydrogen-like model with a calculated band mass of 0.41 free-electron masses binds it by roughly 0.04 eV. No negative state was found to be stable in the gap.", "Counting from the valence-band top, the study from r²SCAN's energies, in the same gap, has (+1/0) shallow, about 0.04 eV from the conduction-band bottom by a hydrogen-like model.", "At a charge of +1, it has 2 H at 2.08 Å, 4 O at 2.27 to 2.38 Å, 2 K at 2.63 Å and 2 Na at 2.71 to 2.87 Å.", "In HSE06 some of the charge is in a band at a charge of 0, so that state is left out.", "These further numbers aren't settled. A state at a charge of 0 isn't counted, since some of the charge is in a band. If it is counted, then by HSE06's own states, at +1 and 0, (+1/0) lies 0.19 eV inside the conduction band. The energy of so spread an electron depends on the cell. At its one k-point, the perfect crystal's lowest empty level lies 0.82 eV above the conduction-band bottom, and the electron gains up to 0.18 eV by exchange with itself.", "A shallow level's depth isn't the hybrid's own, since the model takes its mass and permittivity from the study in r²SCAN. HSE06 often makes so wide a gap too narrow, by a few tenths of an eV or, in the widest, by over 2 eV, so levels may lie further from one edge or both than is given, and one just inside the true gap may be missed."], "on_the_method": {"known_error": "This sort of defect wasn't checked systematically, but donors' levels deeper than 0.1 eV were 0.3 eV from measured ones on average, and anion vacancies' 0.5 eV."}}, "run_times": {"this_property": ["Our DFT code, r²SCAN single point (6 atoms, 128 k-points): 5 s on 4 vCPUs (Intel Xeon).", "Our DFT code, HSE06 single point with band energies, 2 runs (6 atoms, 147 k-points): 2.6 min (bands at 2 k-points) and 2.7 min (bands at 1 k-point) on 16 vCPUs (Intel Xeon).", "Our DFT code, r²SCAN single point with band energies (6 atoms, 243 k-points, bands at 4 k-points): 5 s on 4 vCPUs (Intel Xeon).", "Our DFT code, r²SCAN DFPT Γ-point phonons, permittivity and Born charges with their ground state (6 atoms, 128 k-points, further k-points of its own for the field's response): 17 s on 4 vCPUs (Intel Xeon).", "pydefect, finite-size charge corrections, 8 runs: 2 to 4 s each on 4 vCPUs (AMD EPYC), summing to 23 s.", "Its runs, timed or not, include those on the perfect crystal, and the semilocal search for the defect's structures."]}}